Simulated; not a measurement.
{"formula": "SrPtIn4", "space_group": "Pmma", "property": "electric field gradients and quadrupole couplings", "method": {"name": "r²SCAN", "program": "dft", "known_error": "These runs use's own PAW data, which differ from the ground state's."}, "notes": ["The gradients are for atoms at rest. Vzz is the tensor's principal value of largest size. A coupling is the size of eQVzz/h, for the isotope's tabulated quadrupole moment Q (Stone, IAEA, INDC(NDS)-0833, 2021). A site's number counts its element's sites in the structure's order.", "Spin–orbit coupling is left out, which can move the gradients at and beside Pt and In. In our tests it moved some heavy elements' by next to nothing, and Bi's in Bi₂Se₃ by over half.", "At Sr, In1 and In3, a coarser mesh of k-points may change the gradient by up to a quarter, or by 0.04 × 10²¹ V/m² where it is small.", "We haven't compared a gradient at Pt with measurement, so the known error doesn't cover it."], "caution": "Some of these results are doubtful; see the notes after them.", "structure": {"cell": {"a": 8.533, "b": 4.433, "c": 7.872}, "sites": [["Sr", "2e", 0.25, 0, 0.3958], ["Pt", "2e", 0.25, 0, 0.8002], ["In", "2a", 0, 0, 0], ["In", "2f", 0.25, 0.5, 0.0624], ["In", "4j", 0.0623, 0.5, 0.6951]], "relaxed_in": "r²SCAN", "starting_structure": "a calculated one from the Alexandria database"}, "values": {"sites": {"Sr": {"Vzz_1e21_V_per_m2": -4.01, "asymmetry": 0.72, "isotope": "87Sr", "quadrupole_coupling_size_MHz": 29.6, "highest_NQR_line_MHz": 4.72}, "Pt": {"Vzz_1e21_V_per_m2": -4.97, "asymmetry": 0.91, "Vzz_axis": "along b"}, "In1": {"Vzz_1e21_V_per_m2": -21.3, "asymmetry": 0.25, "isotope": "115In", "quadrupole_coupling_size_MHz": 397, "highest_NQR_line_MHz": 65.8}, "In2": {"Vzz_1e21_V_per_m2": null}, "In3": {"Vzz_1e21_V_per_m2": 9.32, "asymmetry": 0.37, "isotope": "115In", "quadrupole_coupling_size_MHz": 174, "highest_NQR_line_MHz": 28.7}}}, "ground_state": {"method": "r²SCAN", "program": "dft", "energy_above_hull_meV_per_atom": 59, "magnetic_order": "none"}, "notes_on_the_results": {"notes": ["In 10²¹ V/m², Vzz comes out as +0.2 (asymmetry 0.71) at In2. That isn't given as a value, since it changes much with the k-points.", "At Pt, a coarser mesh of k-points changes the gradient by 9%.", "By Löwdin's projections in the DFT code, Pt's d orbitals hold 9.05 electrons, and dxy + dx²−y² − (dxz + dyz)/2 − dz² is 0.00, with z along the axis of Vzz. These counts move charge from anions to cations, so they compare only between sites with like neighbours, and to about 0.03 electron. A positive imbalance makes Vzz more positive, but uneven p orbitals, which aren't counted, often outweigh it.", "The gradient at Pt is what is left of large parts that cancel.", "Where the asymmetry is near 1, Vzz's sign and axis say little.", "The remaining notes are on the crystal's structure and ground state.", "The crystal lies 59 meV per atom above another structure of this formula, one from the Materials Project in space group Cmcm."]}, "run_times": {"this_property": ["r²SCAN single point with electric field gradients (12 atoms, 660 k-points): 2.1 min on 4 vCPUs (Intel Xeon).", "r²SCAN single point with electric field gradients on a coarser k-mesh as a check (12 atoms, 320 k-points): 1.7 min on 4 vCPUs (Intel Xeon).", "r²SCAN single point (12 atoms, 320 k-points): 12 s on 16 vCPUs (AMD EPYC).", "Together these used 18 vCPU-minutes."]}}